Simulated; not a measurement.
{"formula": "MgHg3Te4", "space_group": "Pmn2_1", "property": "surface energy and band edges", "of": {"face": "(1 0 0)", "terminations": ["MgHgTe2, with Hg2Te2 at 2.29 Å beneath it as cut", "Hg2Te2, with MgHgTe2 at 2.29 Å beneath it as cut"]}, "method": {"name": "r²SCAN+rVV10 on a slab, with HSE06 for the band edges that are marked so", "program": "dft", "known_error": "In our tests on ten faces, ionisation energies were on average 0.4 eV off in HSE06 and 0.8 in r²SCAN, and up to 1.1 and 1.7 too low (MgO), and seven faces' affinities 0.3 and 0.4 eV off on average, and up to 0.9 and 1.2; the surface energy is untested."}, "notes": ["The cut breaks 5.0 Hg–Te (2.83 Å) and 1.7 Mg–Te (2.78 Å) bonds per nm², for the two new faces together.", "The slab's two sides differ, so its energy and stress are their means, and any pair of numbers is in the order of the terminations.", "The slab is bare and stoichiometric. A learned potential (PET-OMat) chose its cut and starting positions, from which r²SCAN+rVV10 relaxed it, with its middle held. A reconstruction may have been missed.", "The remaining notes are on the crystal's structure and ground state.", "The ground state's band edges weren't searched for again with spin–orbit coupling, so its gap with that may be too wide. The ground state's two gaps alone don't show whether spin–orbit coupling has inverted the bands.", "With spin–orbit coupling a gap in r²SCAN+rVV10 is usually too narrow, unless the bands are inverted, so it needn't be nearer the real one than the gap without."], "caution": "Some of these results are doubtful; see the notes after them.", "structure": {"cell": {"a": 9.175, "b": 7.948, "c": 7.549}, "sites": [["Mg", "2a", 0, 0.1667, 0], ["Hg", "2a", 0, 0.834, 0.5015], ["Hg", "4b", 0.2501, 0.6662, 0.0017], ["Te", "2a", 0, 0.1676, 0.3693], ["Te", "2a", 0, 0.8371, 0.8761], ["Te", "4b", 0.2475, 0.3315, 0.8764]], "relaxed_in": "r²SCAN+rVV10", "starting_structure": "a calculated one from the Alexandria database", "slab": {"atoms": 48, "thickness_A": 27.5, "surface_cell": {"a": 7.55, "b": 7.95, "gamma": 90.0}}}, "values": {"mean_surface_energy_J_per_m2": 0.27, "ionisation_energy_eV": [5.19, 5.24], "electron_affinity_eV": [4.74, 4.79], "ionisation_energy_hse06_eV": [5.41, 5.46], "electron_affinity_hse06_eV": [4.58, 4.63], "mean_tensile_surface_stress_averaged_over_directions_N_per_m": 0.3, "outer_atoms_move_out_from_slab_middle_A": [{"Mg": -0.64, "Hg": -0.59, "Te": 0.24}, {"Te": 0.19, "Hg": -0.6}]}, "ground_state": {"method": "r²SCAN+rVV10", "program": "dft", "energy_above_hull_meV_per_atom": 18, "magnetic_order": "none"}, "notes_on_the_results": {"notes": ["The values leave out spin–orbit coupling, which takes the crystal's gap from 0.45 to 0.21 eV, and can move both band edges. If it inverts the bands, the real face may have states that cross the gap.", "The remaining notes are on the crystal's structure and ground state.", "In r²SCAN+rVV10, a gap as narrow as this crystal's is often half the real one, or less."]}, "run_times": {"this_property": ["The learned potential PET-OMat, first guess at the structure, which DFT may not use (16 atoms): 12 s on 4 vCPUs (AMD EPYC).", "The learned potential PET-OMat, screening and relaxations of candidate slabs, 3 runs (at most 128 atoms): from 42 s (1 face) to 4.0 min (13 faces) on 16 vCPUs, summing to 5.5 min.", "r²SCAN+rVV10 relaxation in a fixed cell, 10 runs (cell with vacuum): from 32 s (32 atoms, 9 k-points, 5 steps) to 80 s (48 atoms, 6 k-points, 5 steps) on 16 vCPUs, summing to 8.5 min.", "r²SCAN+rVV10 single point, 16 runs: from 16 s (16 atoms, 80 k-points) to 70 s (48 atoms, 16 k-points, cell with vacuum) on 16 vCPUs (AMD EPYC), summing to 10 min.", "r²SCAN+rVV10 single point, 3 runs: from 48 s (16 atoms, 4×4×4 k-mesh) to 60 s (32 atoms, 6 k-points, cell with vacuum) on 4 vCPUs, summing to 2.8 min.", "r²SCAN+rVV10 single point with band energies, 5 runs (48 atoms, cell with vacuum): from 99 s (16 k-points, bands at 14 k-points) to 2.5 min (12 k-points, bands at 14 k-points) on 16 vCPUs, summing to 10 min.", "r²SCAN+rVV10 single point with band energies, 2 runs (16 atoms, 36 k-points, bands at 1 k-point): 25 to 30 s each on 4 vCPUs (AMD EPYC).", "HSE06 single point (16 atoms, 36 k-points): 34 s on 32 vCPUs (AMD EPYC).", "HSE06 single point, 5 runs (32 atoms, cell with vacuum): from 88 s to 2.9 min (both of those: 6 k-points) on 16 vCPUs (AMD EPYC), summing to 11 min.", "Together these used 13 vCPU-hours.", "These runs were for 5 cuts of its faces together."]}}